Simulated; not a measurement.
{"formula": "V2Mn2Ga", "space_group": "Pm", "property": "magnetic ground state among collinear orders", "method": {"name": "r²SCAN", "program": "dft", "known_error": "On metals of V to Ni other than oxides and halides in our tests, it told rightly whether a magnet has a net moment or is an antiferromagnet in 82 of 96, made strong magnets' net moments 14% too large on average, and gave moments to 13 of 22 that have no magnetic order. Its competing phases and elements may have used any of our builds. Put on one zero, their energies agreed within 0.13 meV per atom in nine of ten, but about one magnetic run in fifty ended in another state."}, "notes": ["The moments are spins alone, and a site's is that within a sphere whose radius is about 0.4 of its atom's shortest bond.", "A label such as V1 counts that element's sites, in the structure's order.", "Plain r²SCAN's moments in the antiferromagnetic metals that we tested were about right where the measured ones are large, but 1 to 2 μB too high where those are about 2 μB or less. Plain r²SCAN also gives moments, small or large, to many metals that have no magnetic order.", "r²SCAN's large moments on V or Mn made several metals' volumes over 5% too large in our tests."], "caution": "Some of these results are doubtful; see the notes after them.", "values": {"magnetic_order": "antiferromagnetic", "kind_of_order_is_decided_in_this_method": true, "net_moment_μB_per_formula_unit": 0.0, "site_moments_μB": {"V1": [1.51, -1.51], "V2": [1.78, -1.78], "V3": [1.53, -1.53], "V4": [1.68, -1.68], "Mn1": [2.85, -2.85], "Mn2": [3.11, -3.11], "Mn3": [3.2, -3.2], "Mn4": [2.98, -2.98], "Ga1": [0.04, -0.04], "Ga2": [0.03, -0.03]}, "list_of_orders": [{"order": "the ground state's order (spins opposed in all of the Mn1–Mn2 pairs at 2.52 Å, all of the Mn2–V1 pairs at 2.54 Å, all of the Mn1–V2 pairs at 2.55 Å, all of the Mn4–V4 pairs at 2.56 Å, all of the Mn4–V2 pairs at 2.57 Å and all of the V3–V4 pairs at 2.66 Å)", "energy_meV_per_magnetic_atom": -68}, {"order": "spins opposed in all of the Mn1–Mn2 pairs at 2.52 Å, all of the Mn2–V1 pairs at 2.54 Å, all of the Mn1–V2 pairs at 2.55 Å, all of the Mn4–V4 pairs at 2.56 Å, all of the Mn4–V2 pairs at 2.57 Å and none of the V3–V4 pairs at 2.66 Å", "energy_meV_per_magnetic_atom": 0}, {"order": "spins opposed in none of the Mn1–Mn2 pairs at 2.52 Å, none of the Mn2–V1 pairs at 2.54 Å, all of the Mn1–V2 pairs at 2.55 Å, all of the Mn4–V4 pairs at 2.56 Å, all of the Mn4–V2 pairs at 2.57 Å and none of the V3–V4 pairs at 2.66 Å", "energy_meV_per_magnetic_atom": 40}]}, "structure": {"cell": {"a": 4.986, "b": 4.255, "c": 6.55, "beta": 102.59}, "sites": [["V", "1a", 0, 0, 0], ["V", "1a", 0.1804, 0, 0.4214], ["V", "1b", 0.2841, 0.5, 0.1159], ["V", "1b", 0.6761, 0.5, 0.9095], ["Mn", "1a", 0.3904, 0, 0.8069], ["Mn", "1a", 0.7905, 0, 0.6099], ["Mn", "1b", 0.4907, 0.5, 0.5079], ["Mn", "1b", 0.9027, 0.5, 0.3037], ["Ga", "1a", 0.5916, 0, 0.2027], ["Ga", "1b", 0.0964, 0.5, 0.7129]], "relaxed_in": "r²SCAN", "starting_structure": "a calculated one from the Alexandria database"}, "ground_state": {"method": "r²SCAN", "program": "dft", "energy_above_hull_meV_per_atom": 29}, "notes_on_the_results": {"notes": ["By their coarse meshes of k-points, the list's energies can be several meV off.", "Spins are opposed in all of the Mn4–V3 pairs at 2.48 Å and in all of the Mn1–V2 pairs at 2.51 Å.", "This is the lowest state found from 55 collinear starts. The list's distances and energies, per V or Mn atom, are from rougher runs with fewer k-points, on the structure relaxed from parallel spins. With the two compared states relaxed and with the full k-points, this state lies 92 meV per V or Mn atom below the state that parallel spins led to. Some spins of a parallel start turned over by themselves, so there is no relaxed parallel state to compare with. The list leaves out further states, from +73 up."]}}